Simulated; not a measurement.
{"formula": "CoNiCuSi", "space_group": "F-43m", "property": "magnetocrystalline anisotropy and orbital moments", "method": {"name": "r²SCAN with spin–orbit coupling, in the projected form, by second variation, summed by tetrahedra", "program": "dft", "known_error": "On 20 ferromagnetic metals in our tests, given their measured structures and orders, it had the measured easy direction for 16 and the anisotropy constant within a factor of two for 10, but another order can reverse its sign. r²SCAN has no unique form for spins that can tilt. On 60 random magnets with small cells, in the DFT code but with smearing, older PAW data and coarser k-meshes, the spin–orbit part in its multicollinear form, which we trust less, differed from the projected form's by a median of 21%, and had the other sign for 6. In the projected form, second variation came within 10% of self-consistent runs for 56 of the 58 of those that had both."}, "notes": ["The anisotropy is for 0 K, and includes the dipolar energy. We haven't tested the orbital moments against measurements.", "The remaining notes are on the crystal's structure and ground state.", "r²SCAN puts the magnetic metals Cr, Fe and Co too low in energy beside many of their compounds, so one that has been made can seem unstable, most of all where that element is among its competing phases.", "r²SCAN can give a metal moments that are too large, or that the real one lacks, and can choose the wrong order."], "caution": "The crystal's structure or ground state is in some doubt; see the notes after the results.", "structure": {"cell": {"a": 5.563}, "sites": [["Co", "4a", 0, 0, 0], ["Ni", "4b", 0.5, 0.5, 0.5], ["Cu", "4c", 0.25, 0.25, 0.25], ["Si", "4d", 0.75, 0.75, 0.75]], "relaxed_in": "r²SCAN", "starting_structure": "a calculated one from the Open Quantum Materials Database"}, "values": {"anisotropy_constant_MJ_per_m3": 0.085, "anisotropy_energy_meV_per_magnetic_atom": 0.023, "easy_axis": "c", "direction_is_clear_of_the_k_point_error": true, "orbital_moments_μB": {"spins along c": {"Co": 0.042, "Ni": 0.004}, "spins along a": {"Co": 0.046, "Ni": -0.001}}}, "ground_state": {"method": "r²SCAN", "program": "dft", "energy_above_hull_meV_per_atom": 55, "magnetic_order": "antiferromagnetic"}, "notes_on_the_results": {"notes": ["In the calculated order, spins are opposed in 2/3 of the Co–Co pairs at 3.93 Å and in none at 5.56 Å. The real crystal's pattern can be another.", "Spin–orbit coupling is added to the collinear state by second variation. In r²SCAN the spin moments within atomic spheres are Co ±1.30, Ni ±0.05 μB.", "The easy axis is c. Spins at right angles to it, along a, cost 0.0228 meV per magnetic atom more, so K = 0.085 MJ/m³, to within about 0.012 from the k-points and how they are summed. The order has less symmetry than the crystal, and this is for the domain whose spins are reversed by the shortest step along [011] and kept by that along [110].", "In meV per magnetic atom, the energy along a less that along c is made of +0.0344 from spin–orbit coupling in second variation with smearing, −0.0049 from removing the smearing and −0.0067 from the dipolar fields between the atoms (without a sample's shape). Half the change in each element's spin–orbit energy is Co +0.0234, Ni +0.0114, Cu −0.0013, Si +0.0017. That splits what two elements cause together equally between them, and would add up to the first part if second order were exact.", "Orbital moments are means over a site's atoms, projected on orthogonalised (Löwdin) atomic orbitals, in second variation, and positive where parallel to the atom's spin.", "The dipolar part is summed over the spin density of the run without spin–orbit coupling. It leaves out each atom's field on itself, taking an atom to be all the points that lie nearest to it. With touching spheres as the atoms, it would be −0.0068 meV per magnetic atom, in place of −0.0067.", "In its projected form, r²SCAN sees the spin density only along the direction that is being tested, so a tilt of the spins away from that direction has no exchange field.", "The finest k-mesh has 4,000 points. The directions' energies are summed on it by tetrahedra, which have no smearing but converge more slowly with the k-mesh. The density, the spin and orbital moments and the elements' shares have a Gaussian smearing of 0.1 eV. The PAW data and the cutoff, of 561 eV, are the defaults of the DFT code.", "The remaining notes are on the crystal's structure and ground state.", "In its magnetic order, a distortion strains the crystal by up to 0.2%, which is averaged out in the structure that is given."]}, "run_times": {"this_property": ["r²SCAN single point (8 atoms, 500 k-points, spin-polarised): 22 s on 4 vCPUs (Intel Xeon).", "NumPy and SciPy, dipolar sum over the spin density: 3 s on 4 vCPUs (Intel Xeon).", "r²SCAN single point with force-theorem magnetic anisotropy, continued from the converged state (8 atoms, 500 k-points, 4,000-point k-mesh for the non-self-consistent bands, spin-polarised): 3.1 min on 4 vCPUs (Intel Xeon).", "Together these used 14 vCPU-minutes."]}}